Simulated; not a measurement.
{"formula": "ZnSiAs2", "space_group": "I-42d", "property": "an insulator's onset of absorption, refractive index and limiting solar efficiency", "method": {"name": "an absorption spectrum, starting from the crystal as relaxed in r²SCAN", "program": "dft", "settings": {"gap": "G0W0", "wavelength": 589, "thickness": 500}, "run_in": "r²SCAN", "by_quantity": ["optical gap: r²SCAN with independent particles and G₀W₀'s gap, where absorption reaches 1 per μm", "band gap: G₀W₀ from r²SCAN", "birefringence: r²SCAN with independent particles and G₀W₀'s gap, at long wavelengths; in size", "electronic permittivity: r²SCAN with independent particles and G₀W₀'s gap; a mean over directions", "refractive index: r²SCAN with independent particles and G₀W₀'s gap, at long wavelengths; a mean over directions"], "in_general": "Direct transitions are summed as independent particles, usually on r²SCAN's bands, and all are moved by one shift, to the chosen method's least direct gap. Excitons, local fields, phonons and spin–orbit coupling are left out. Abbe numbers are typically a quarter too high, and absorption near the edge is often only half the measured. The DFT code gives the shifted dielectric function and the gap's transitions, from few k-points, since it interpolates by k·p theory. Our own scripts work out the absorption, indices, Kane energy and a film's limiting efficiency under NREL's ASTM G173 spectrum.", "caveats": ["A shift to G₀W₀'s gap, with no excitons to draw the absorption back down, tends to make the index and its dispersion too low, most where the gap is wide."]}, "notes": ["A shift to G₀W₀'s gap, with no excitons to draw the absorption back down, tends to make the index and its dispersion too low, most where the gap is wide. Our tests of the index and the Abbe number were with HSE06's gap."], "values": {"photon_energy_at_which_absorption_reaches_1_per_μm_in_eV": "2.31 (0.38 eV above the gap)", "height_of_the_onset_of_absorption_above_the_band_gap_in_eV": 0.38, "Kane_energy_of_the_transition_across_the_least_direct_gap_in_eV": 0.0, "spread_of_the_onset_of_absorption_between_polarisations_in_eV": 0.13, "absorption_coefficient_at_589_nm_in_per_μm": 0.01, "limiting_solar_efficiency_of_a_film_500_nm_thick_in_%": 13.8, "refractive_index_at_589_nm": 3.63, "refractive_index_at_589_nm_if_that_lies_below_the_direct_gap": null, "long-wave_refractive_index_by_independent_particles": 3.17, "electronic_permittivity_by_independent_particles": 10.08, "birefringence_at_589_nm": 0.079, "birefringence_at_589_nm_if_that_lies_below_the_direct_gap": null, "long-wave_birefringence_by_independent_particles": 0.019, "Abbe_number": null, "band_gap_by_G₀W₀_to_which_the_spectrum_is_moved_in_eV": 1.93}, "structure": {"cell": {"a": 5.606, "c": 10.926}, "sites": [["Zn", "4a", 0, 0, 0], ["Si", "4b", 0, 0, 0.5], ["As", "8d", 0.2628, 0.25, 0.125]], "relaxed_in": "r²SCAN", "starting_structure": "a calculated one from the Materials Project"}, "notes_on_the_results": {"notes": ["Optical spectrum by independent particles, in the DFT code with r²SCAN, without excitons, local fields, phonons or spin–orbit coupling. Every transition is moved up by 0.50 eV, which makes the least direct gap the same as in G₀W₀ from r²SCAN, 1.93 eV. That is also its band gap.", "The transition across r²SCAN's least direct gap, at Γ, is forbidden or nearly so: its Kane energy 2|p|²/m is under 0.01 eV. The first one at that point whose mean Kane energy is 1 eV or more lies 0.23 eV higher.", "Averaged over polarisations, absorption reaches 1 per μm (10⁴ cm⁻¹) at 2.31 eV, which is 0.38 eV above the band gap of 1.93 eV, and 10 per μm at 2.88 eV. At 589 nm (2.10 eV) it is 0.01 per μm. Direct absorption that is under 1 per μm, but can still matter in a thick piece, begins at the least direct gap of 1.93 eV.", "Some polarisation reaches 1 per μm at 2.20 eV, and at 2.33 eV all of them do, a spread of 0.13 eV. By axis, it is first reached at 2.33 eV across c and 2.20 eV along c.", "Up to 9 eV, the mean ε₂ has a peak of 19 at 4.6 eV.", "With the ions held, the mean permittivity is 10.08 in the static limit, for a long-wave index of 3.17 and a birefringence of 0.019. At 589 nm the mean refractive index is 3.63 (3.60 across c and 3.68 along c), with a birefringence of 0.079. That photon's energy lies above the direct gap, so the index there is the real part of a complex one, and can change fast with the wavelength. The mean index rises by 0.4798 from 656 to 486 nm, for an Abbe number of 5.5, which doesn't count, since the crystal absorbs at or near those wavelengths.", "Sunlight (AM1.5G) offers 16.3 mA/cm² above the band gap of 1.93 eV, of which a film 500 nm thick on a mirror, with no reflection at its front, absorbs 9.3. With only the radiative loss of a perfect absorber with that gap, the film's efficiency would be 13.8%."]}, "run_times": {"this_calculation": ["G₀W₀@r²SCAN quasiparticle energies with their ground state, 10 runs (8 atoms): from 16 s (4 k-points, 436 bands, 100 eV screening cutoff) to 5.5 min (4 k-points, 1,688 bands, 260 eV screening cutoff) on 4 vCPUs, summing to 21 min.", "G₀W₀@r²SCAN quasiparticle energies with their ground state, 2 runs (8 atoms, 108 k-points, 436 bands, 100 eV screening cutoff): 8.2 to 9.3 min each on 16 vCPUs (AMD EPYC).", "r²SCAN single point with band energies (8 atoms, 75 k-points, bands at 21 k-points): 6 s on 4 vCPUs (AMD EPYC).", "r²SCAN single point with independent-particle optics, 2 runs (8 atoms, 5×5×5 k-mesh): 12 s (1 k-point for the optics, 13 empty bands) and 1.8 min (33 empty bands) on 4 vCPUs.", "Together these used 6.2 vCPU-hours."]}}